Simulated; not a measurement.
{"formula": "Fe2O(CO3)2", "space_group": "C2/c", "property": "refractive index and optical absorption", "method": {"name": "r²SCAN+U+rVV10 by independent particles, moved to HSE06's gap, without excitons, local fields, phonons or spin–orbit coupling", "program": "dft", "known_error": "We have no test on magnets, and in our tests on 54 other crystals with direct gaps over 1.2 eV, it missed the refractive index measured below the gap by 3% on average."}, "notes": ["In a magnet one shift for all transitions is crude, and those within an ion's own shell, which colour many such crystals, are missing.", "The onsets share the error of HSE06's gap. In our tests on 44 magnetic insulators of 3d metals, HSE06 missed the measured gap, mostly an edge of absorption, by 0.7 eV on average, and was usually too wide.", "Coordinates of k are in the reciprocal axes of the conventional cell.", "The remaining notes are on the crystal's structure and ground state.", "In our tests on oxides, the gap in r²SCAN with a U missed measured ones by 0.5 eV on average, and was about as often too wide as too narrow.", "r²SCAN+U+rVV10 can choose the wrong magnetic order, or give one to a crystal that really has none."], "caution": "The crystal's structure or ground state is in some doubt; see the notes after the results.", "values": {"refractive_index_at_long_wavelengths": 1.8, "electronic_permittivity": 3.25, "refractive_index_at_589_nm": 1.86, "refractive_index_at_589_nm_by_polarisation": {"at 4° from a": 1.82, "along b": 1.82, "nearly perpendicular to the ab plane": 1.93}, "birefringence_at_long_wavelengths": 0.081, "birefringence_at_589_nm": 0.113, "abbe_number": 20, "onset_of_direct_absorption_at_1_per_μm_eV": 4.12, "onset_above_band_gap_eV": 0.09, "onset_of_direct_absorption_at_10_per_μm_eV": 4.32, "direct_absorption_at_589_nm_per_μm": 0, "efficiency_of_an_ideal_solar_cell_0.5_μm_thick_by_direct_absorption_percent": 0.0}, "structure": {"cell": {"a": 4.855, "b": 8.63, "c": 12.903, "beta": 92.27}, "sites": [["Fe", "8f", 0.05, 0.0862, 0.3822], ["C", "8f", 0.0665, 0.2386, 0.9052], ["O", "4e", 0, 0.0318, 0.25], ["O", "8f", 0.0592, 0.3649, 0.6122], ["O", "8f", 0.0603, 0.1174, 0.5592], ["O", "8f", 0.1758, 0.2731, 0.1093]], "relaxed_in": "r²SCAN+U+rVV10 (U = 2.5 eV on Fe)", "starting_structure": "a calculated one from the Alexandria database"}, "ground_state": {"method": "r²SCAN+U+rVV10", "program": "dft", "energy_above_hull_meV_per_atom": 85, "magnetic_order": "antiferromagnetic"}, "notes_on_the_results": {"notes": ["Every transition is moved up by 1.17 eV, which makes the least direct gap 4.11 eV, as in HSE06. The band gap in HSE06 is 4.03 eV, and without phonons nothing is absorbed between the two.", "The transition across r²SCAN+U+rVV10's least direct gap, at the zone-boundary point k = (0.5, 0.5, 0), is forbidden or nearly so: its Kane energy 2|p|²/m is under 0.01 eV. No transition at that point up to 3.0 eV higher has a mean Kane energy of 1 eV.", "The polarisations' onsets lie close together: their spread, from where one reaches 1 per μm to where all do, is 0.01 eV.", "Up to 11 eV, the mean ε₂, smoothed by 0.1 eV, has peaks of 3.6 at 5.2 eV, 2.9 at 6.3 eV, 1.7 at 8.3 eV and 2.5 at 9.1 eV.", "The remaining notes are on the crystal's structure and ground state.", "The crystal's relaxation began in space group P-1 with 22 atoms in the primitive cell, and ended within 0.03 Å of the higher symmetry of space group C2/c.", "The crystal's strongest bonds, judged by their lengths, formed layers before its relaxation, and now form a three-dimensional network.", "A non-collinear magnetic order, of which none was calculated, is likely to be lower."]}, "run_times": {"this_property": ["HSE06 single point with band energies (22 atoms, 50 k-points, bands at 9 k-points, spin-polarised): 2.6 min on 16 vCPUs (Intel Xeon).", "r²SCAN+U+rVV10 single point with independent-particle optics (22 atoms, 192 k-points, 163 bands, k·p interpolation between the k-points, spin-polarised): 4.8 min on 16 vCPUs (Intel Xeon).", "r²SCAN+U+rVV10 single point with independent-particle optics (22 atoms, 192 k-points, 1 k-point for the optics, 54 empty bands, spin-polarised): 3.0 min on 16 vCPUs (Intel Xeon).", "Together these used 2.7 vCPU-hours."]}}